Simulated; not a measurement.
{"formula": "ScPd5Al", "space_group": "P4/mmm", "property": "electric field gradients and quadrupole couplings", "method": {"name": "r²SCAN", "program": "our DFT code", "known_error": "In our tests on 74 crystals, 83 quadrupole couplings of various elements lay typically 10% from the measured ones, and within 25% four times in five, though small ones can be far off."}, "notes": ["The gradients are for atoms at rest. Vzz is the tensor's principal value of largest size. A coupling is the size of eQVzz/h, for the isotope's tabulated quadrupole moment Q (Stone, IAEA, INDC(NDS)-0833, 2021). A site's number counts its element's sites in the structure's order."], "caution": "Some of these results are doubtful; see the notes after them.", "values": {"sites": {"Sc": {"Vzz_1e21_V_per_m2": -0.66, "asymmetry": 0.0, "isotope": "45Sc", "quadrupole_coupling_size_MHz": 3.5, "highest_NQR_line_MHz": 0.751}, "Pd1": {"Vzz_1e21_V_per_m2": -11.4, "asymmetry": 0.0, "isotope": "105Pd", "quadrupole_coupling_size_MHz": 182, "highest_NQR_line_MHz": 54.7}, "Pd2": {"Vzz_1e21_V_per_m2": -5.91, "asymmetry": 0.38, "isotope": "105Pd", "quadrupole_coupling_size_MHz": 94.2, "highest_NQR_line_MHz": 27.5}, "Al": {"Vzz_1e21_V_per_m2": -0.56, "asymmetry": 0.0, "Vzz_axis": "along c", "isotope": "27Al", "quadrupole_coupling_size_MHz": 1.98, "highest_NQR_line_MHz": 0.593}}}, "structure": {"cell": {"a": 4.015, "c": 6.909}, "sites": [["Sc", "1a", 0, 0, 0], ["Pd", "1c", 0.5, 0.5, 0], ["Pd", "4i", 0, 0.5, 0.2857], ["Al", "1d", 0.5, 0.5, 0.5]], "relaxed_in": "r²SCAN", "starting_structure": "a calculated one from the Alexandria database"}, "ground_state": {"method": "r²SCAN", "program": "our DFT code", "energy_above_hull_meV_per_atom": 73, "magnetic_order": "none"}, "notes_on_the_results": {"notes": ["By Löwdin's projections, Al's p orbital along the axis of Vzz holds 0.81 electrons, and the two across it 0.71 each on average. These counts move charge from anions to cations, so they compare only between sites with like neighbours, and to about 0.03 electron. In our tests an imbalance of under 0.2 electron followed the gradient poorly.", "The gradient at Pd1 and Pd2 is what is left of large parts that cancel. In our repeats of gradients over 0.3 × 10²¹ V/m² that passed our other checks, our DFT code's and VASP's sizes differed by over a quarter at 3 of 36 sites of Pd and 12 of 55 of Pt.", "At Sc, Pd1 and Pd2, a coarser mesh of k-points may change the gradient by up to a quarter, or by 0.04 × 10²¹ V/m² where it is small."]}, "run_times": {"this_property": ["Our DFT code, r²SCAN single point with electric field gradients (7 atoms, 3,584 k-points): 12 s on 16 vCPUs (AMD EPYC).", "Our DFT code, r²SCAN single point with electric field gradients (7 atoms, 1,690 k-points): 15 s on 4 vCPUs (AMD EPYC).", "Our DFT code, r²SCAN single point (7 atoms, 720 k-points): 17 s on 4 vCPUs (AMD EPYC).", "Together these used 5.3 vCPU-minutes."]}}